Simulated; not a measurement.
{"material": "amorphous SiO₂/largely crystalline HfO₂ with an oxide layer of 75% Al and 25% Ho", "family": "dipole layers between amorphous silica and largely crystalline hafnia", "design": {"dopant": "Al", "codopant": "Ho", "share": 25}, "added_cations_1e14_per_cm2": {"Al": 5.44, "Ho": 1.81}, "method": "Learned potentials made this structure. NEP89 quenched the two films, and PET-MAD relaxed them, and then, with every mass set to 25 u, melted the middle of the stack at 5000 K, held it at 3200 K for 4.5 ps, cooled it to 1400 K in 9 ps and then to 100 K, and relaxed it. r²SCAN in our DFT code at 500 eV (PAW, Γ point, dipole correction) then relaxed it for up to 12 steps, towards 0.12 eV/Å. Atoms tagged 0 stayed where the potentials put them, and those tagged 2 moved as one body. The undoped stacks' and crystalline oxides' values were calculated beforehand in our DFT code, with the same PAW files. A threshold shift is the vacuum step of a blank, which is the same stack with a layer of HfO₂, less this stack's. The learned potential is poor for open 4f shells, so it melted Y in place of Ho, and only the DFT relaxation tells the two apart. There Ho is trivalent, with its 4f electrons held in the core, so their levels are left out of the gap.", "check_against_measurements": "This method missed its check: for six elements, differences between mean shifts were 0.32 V off, where 0.25 was allowed and predicting no change gives 0.44. That supports a large change's direction, and not its size. The other quantities are unchecked. Measured with Al alone, in other stacks: +40 mV for each 10¹⁴/cm² (Suarez-Segovia et al., IEEE Electron Device Letters), and +0.12 V for 0.56 nm of its oxide (Zheng et al., IEEE Transactions on Electron Devices, 2022). No measured shift was compared for Ho.", "limits": "There is no silicon channel, gate metal or fixed charge, and the layer was put at the interface by hand. The potentials have no explicit long-range electrostatics. PET-MAD's energies favour large dipoles more than r²SCAN's do, so it probably exaggerates differences between layers. The slab's free faces can set its gap. The melt's height is fixed by an assumed volume for each oxide, which the added thickness mostly repeats.", "note": "This is one small glass. Its step scatters from glass to glass by 0.6 to 1.2 V, depending on the layer, so only the mean of many is a prediction. A state's shares are as our DFT code divides it among the atoms, and another division would give other shares.", "caution": "Some of these results are doubtful; see the notes after them.", "zero_of_the_shifts": "The blank only adds HfO₂ to HfO₂, which should shift nothing, yet its vacuum step lies 0.26 ± 0.05 V from that of the stack with no layer, for an unknown cause. So the zero of these shifts is unsure by about that much, and those from the blank were mostly more negative than the measured ones.", "threshold_shift_of_all_cells_V": {"mean": 0.084, "standard_error": 0.072, "cells": 127, "mean_from_the_stack_with_no_layer": 0.348}, "r2SCAN": {"vacuum_step_hafnia_less_silica_eV": 0.346, "slab_gap_eV": 3.744, "highest_filled_state_shares": {"O": 0.95, "Si": 0.0, "Hf": 0.05, "Ho": 0.0, "Al": 0.0}, "lowest_empty_state_shares": {"O": 0.65, "Si": 0.21, "Hf": 0.07, "Ho": 0.05, "Al": 0.02}, "threshold_shift_V": -1.728, "largest_force_left_eV_per_angstrom": 0.111, "dopants": {"Al": {"effective_coordination_number": 4.41, "oxygen_bond_angstrom": 1.811, "share_of_its_oxygens_on_Si": 0.28, "share_of_its_oxygens_on_Hf": 0.68}, "Ho": {"effective_coordination_number": 5.91, "oxygen_bond_angstrom": 2.302, "share_of_its_oxygens_on_Si": 0.64, "share_of_its_oxygens_on_Hf": 0.36}}, "Si_O_Si_bridges": 42, "oxygens_on_one_Si": 12, "O_O_bonds": 0}, "structure_from_the_learned_potentials": {"cell_angstrom": [10.5, 10.5, 29.0], "elements": "O O O O O O O O Si O Si O O O Si O Si O O Si O Si O O Si Si Si O O O Si O O O Si O Si O O O Si O O O O O O O O Si Si Si Si O Si O O O O Si O O Si O Si O Si O O O Si Si Hf O O Hf Hf O O O O Hf O O O O O Hf O Hf O O O O Hf O O Hf O Hf O Hf O O O O O O Hf O O O O Hf Hf Hf O Hf O O Hf O O O Hf O Hf O O O Hf Hf O O Hf O Hf O O O Hf O Hf O Ho Al O Ho O O O O O Al Al O Al O Al O O Al O O", "tags": "00101010110110110010100000011110010101010110100010100010111100111010101121212222121221211112112121121212221122221211212211212212212211211112121111111111111111111111", "positions_angstrom": [[5.346, 7.885, 5.709], [6.791, 5.822, 6.11], [6.769, 8.594, 9.58], [0.037, 2.566, 6.925], [6.452, 7.061, 12.126], [3.437, 4.273, 8.344], [8.887, 6.458, 12.809], [1.665, 0.792, 5.957], [3.161, 8.294, 13.146], [6.114, 0.426, 10.444], [1.586, 2.216, 6.719], [7.66, 4.74, 10.48], [0.698, 9.884, 10.114], [2.336, 8.826, 7.455], [7.207, 10.185, 9.5], [1.644, 3.469, 10.122], [7.77, 0.373, 6.558], [4.191, 5.452, 6.085], [6.328, 2.043, 14.75], [1.474, 7.513, 7.932], [7.225, 2.443, 11.596], [8.383, 5.905, 6.379], [7.542, 0.557, 8.153], [5.347, 9.317, 7.905], [9.937, 8.491, 6.169], [5.214, 8.133, 9.02], [2.143, 9.734, 6.094], [9.694, 3.498, 11.807], [3.775, 6.79, 12.712], [2.088, 8.708, 12.003], [10.057, 0.397, 10.676], [5.153, 6.782, 8.105], [8.458, 3.424, 8.244], [2.029, 1.52, 12.568], [2.932, 2.97, 9.159], [4.759, 1.592, 12.487], [5.375, 6.476, 6.508], [7.516, 8.019, 14.23], [8.534, 5.994, 8.004], [2.667, 8.369, 14.648], [9.028, 3.075, 6.746], [7.054, 0.248, 12.918], [10.073, 4.703, 9.599], [8.937, 9.77, 6.258], [10.353, 7.687, 11.345], [9.098, 7.178, 5.632], [3.725, 9.862, 5.653], [1.899, 6.135, 7.152], [8.619, 10.127, 10.348], [8.52, 4.809, 9.114], [4.972, 7.602, 11.922], [2.922, 4.879, 6.913], [5.168, 9.394, 6.277], [10.449, 7.977, 7.623], [7.447, 1.007, 14.347], [0.84, 8.941, 5.39], [4.442, 7.833, 10.371], [10.161, 1.83, 9.959], [9.984, 0.368, 12.295], [0.07, 3.375, 10.382], [6.382, 10.398, 5.844], [2.355, 1.893, 8.105], [1.158, 8.448, 10.717], [3.784, 2.39, 10.4], [6.18, 1.238, 11.849], [8.192, 1.866, 6.05], [3.362, 2.355, 12.059], [2.261, 3.598, 6.121], [1.714, 7.483, 9.535], [8.988, 4.465, 5.894], [10.411, 6.925, 12.856], [8.038, 3.825, 11.831], [4.008, 2.47, 23.185], [1.996, 0.735, 19.814], [2.719, 4.223, 23.555], [0.389, 1.473, 13.823], [1.342, 4.222, 22.085], [0.22, 9.472, 21.788], [8.0, 5.965, 21.594], [7.994, 9.467, 21.594], [0.981, 3.312, 14.618], [4.004, 9.47, 23.186], [9.578, 5.637, 18.185], [5.473, 5.971, 21.787], [5.159, 7.72, 23.606], [4.826, 2.106, 18.743], [2.746, 9.47, 21.602], [5.367, 8.103, 18.463], [1.385, 7.654, 19.89], [0.946, 4.088, 16.657], [6.773, 0.514, 19.99], [7.964, 7.719, 23.546], [7.25, 1.689, 17.452], [5.378, 7.943, 16.283], [1.342, 7.723, 22.087], [8.857, 1.873, 14.362], [2.714, 0.72, 23.557], [2.692, 9.358, 19.432], [0.285, 0.116, 15.305], [4.01, 5.97, 23.183], [6.895, 9.565, 17.909], [6.593, 4.222, 22.08], [1.989, 2.846, 17.606], [10.405, 7.723, 23.61], [5.16, 4.221, 23.608], [2.716, 7.723, 23.558], [4.216, 6.378, 17.656], [4.486, 9.954, 18.573], [9.253, 9.47, 23.178], [2.75, 5.974, 21.602], [0.222, 2.473, 21.789], [5.469, 9.472, 21.79], [1.665, 4.218, 20.0], [9.255, 2.471, 23.178], [9.042, 1.1, 16.935], [7.377, 8.455, 16.125], [5.156, 0.722, 23.61], [2.832, 2.607, 19.432], [7.963, 0.723, 23.543], [10.403, 0.721, 23.607], [2.708, 7.098, 16.257], [2.477, 5.216, 15.424], [7.966, 4.224, 23.556], [6.738, 7.776, 19.963], [6.586, 0.722, 22.078], [7.997, 2.479, 21.595], [8.208, 9.61, 19.549], [0.225, 5.973, 21.794], [10.407, 4.22, 23.609], [2.099, 8.561, 17.64], [1.34, 0.722, 22.085], [9.254, 5.969, 23.181], [9.512, 0.278, 18.63], [6.856, 4.449, 19.788], [6.589, 7.722, 22.077], [4.125, 4.337, 19.474], [2.898, 5.899, 19.488], [7.817, 10.383, 15.475], [9.232, 7.853, 19.456], [2.748, 2.468, 21.603], [0.176, 7.34, 18.101], [5.47, 2.472, 21.789], [8.03, 6.092, 19.391], [6.635, 5.741, 15.145], [7.399, 3.641, 15.597], [5.74, 6.0, 16.647], [0.703, 7.238, 16.009], [8.365, 8.778, 12.401], [5.958, 4.3, 17.135], [3.941, 7.702, 19.811], [4.594, 9.017, 12.708], [7.029, 6.789, 17.684], [3.184, 3.807, 12.733], [0.094, 8.81, 15.403], [2.057, 4.591, 13.8], [9.67, 3.014, 16.722], [7.279, 6.246, 13.564], [7.508, 4.44, 13.213], [5.62, 3.712, 18.751], [9.357, 8.596, 16.743], [10.268, 8.32, 13.742], [5.932, 0.729, 18.448], [1.048, 5.867, 13.096], [1.67, 5.814, 17.815]]}, "structure_after_r2SCAN": {"cell_angstrom": [10.5, 10.5, 29.0], "elements": "O O O O O O O O Si O Si O O O Si O Si O O Si O Si O O Si Si Si O O O Si O O O Si O Si O O O Si O O O O O O O O Si Si Si Si O Si O O O O Si O O Si O Si O Si O O O Si Si Hf O O Hf Hf O O O O Hf O O O O O Hf O Hf O O O O Hf O O Hf O Hf O Hf O O O O O O Hf O O O O Hf Hf Hf O Hf O O Hf O O O Hf O Hf O O O Hf Hf O O Hf O Hf O O O Hf O Hf O Ho Al O Ho O O O O O Al Al O Al O Al O O Al O O", "tags": "00101010110110110010100000011110010101010110100010100010111100111010101121212222121221211112112121121212221122221211212211212212212211211112121111111111111111111111", "positions_angstrom": [[5.346, 7.885, 5.709], [6.791, 5.822, 6.11], [6.791, 8.568, 9.539], [0.037, 2.566, 6.925], [6.381, 6.933, 12.082], [3.437, 4.273, 8.344], [9.002, 6.511, 12.683], [1.665, 0.792, 5.957], [3.193, 8.551, 13.068], [6.14, 0.405, 10.4], [1.586, 2.216, 6.719], [7.694, 4.766, 10.478], [0.745, 9.946, 9.946], [2.336, 8.826, 7.455], [7.236, 10.15, 9.484], [1.678, 3.474, 10.128], [7.77, 0.373, 6.558], [4.191, 5.452, 6.085], [6.449, 2.085, 14.619], [1.474, 7.513, 7.932], [7.281, 2.451, 11.471], [8.383, 5.905, 6.379], [7.542, 0.557, 8.153], [5.347, 9.317, 7.905], [9.937, 8.491, 6.169], [5.214, 8.133, 9.02], [2.143, 9.734, 6.094], [9.76, 3.462, 11.759], [3.714, 6.976, 12.79], [2.184, 8.932, 11.861], [10.107, 0.43, 10.564], [5.153, 6.782, 8.105], [8.458, 3.424, 8.244], [2.136, 1.631, 12.45], [2.932, 2.97, 9.159], [4.848, 1.617, 12.428], [5.375, 6.476, 6.508], [7.643, 8.074, 14.053], [8.534, 5.994, 8.004], [2.613, 8.736, 14.546], [9.028, 3.075, 6.746], [7.184, 0.299, 12.817], [10.095, 4.705, 9.552], [8.937, 9.77, 6.258], [10.44, 7.802, 11.262], [9.098, 7.178, 5.632], [3.725, 9.862, 5.653], [1.899, 6.135, 7.152], [8.671, 10.128, 10.296], [8.52, 4.809, 9.114], [4.981, 7.628, 11.936], [2.922, 4.879, 6.913], [5.168, 9.394, 6.277], [10.449, 7.977, 7.623], [7.594, 1.082, 14.231], [0.84, 8.941, 5.39], [4.449, 7.847, 10.375], [10.184, 1.86, 9.84], [10.102, 0.413, 12.186], [0.099, 3.38, 10.324], [6.382, 10.398, 5.844], [2.355, 1.893, 8.105], [1.233, 8.552, 10.627], [3.864, 2.405, 10.328], [6.255, 1.244, 11.781], [8.192, 1.866, 6.05], [3.493, 2.425, 11.981], [2.261, 3.598, 6.121], [1.777, 7.498, 9.515], [8.988, 4.465, 5.894], [10.521, 6.967, 12.736], [8.1, 3.807, 11.78], [4.426, 2.663, 22.946], [2.381, 0.916, 19.577], [3.137, 4.416, 23.316], [0.517, 1.694, 13.68], [1.76, 4.415, 21.847], [0.638, 9.666, 21.55], [8.418, 6.158, 21.356], [8.413, 9.66, 21.355], [1.171, 3.496, 14.45], [4.423, 9.663, 22.947], [10.008, 5.732, 17.936], [5.891, 6.164, 21.549], [5.577, 7.913, 23.368], [5.176, 2.25, 18.541], [3.164, 9.664, 21.364], [5.737, 8.266, 18.254], [1.777, 7.854, 19.656], [1.161, 4.315, 16.529], [7.157, 0.676, 19.723], [8.382, 7.912, 23.308], [7.565, 1.799, 17.142], [5.704, 8.043, 16.104], [1.76, 7.916, 21.848], [8.976, 2.001, 14.212], [3.132, 0.914, 23.318], [3.063, 9.545, 19.189], [0.524, 0.297, 15.107], [4.428, 6.163, 22.944], [7.273, 9.682, 17.667], [7.012, 4.415, 21.842], [2.291, 3.094, 17.398], [10.823, 7.916, 23.372], [5.579, 4.414, 23.369], [3.134, 7.916, 23.32], [4.562, 6.505, 17.497], [4.852, 10.115, 18.306], [9.671, 9.663, 22.939], [3.168, 6.167, 21.363], [0.641, 2.666, 21.55], [5.887, 9.666, 21.552], [2.042, 4.417, 19.759], [9.673, 2.665, 22.94], [9.401, 1.189, 16.688], [7.769, 8.515, 15.952], [5.574, 0.915, 23.371], [3.19, 2.79, 19.201], [8.381, 0.916, 23.304], [10.821, 0.914, 23.368], [3.052, 7.203, 16.082], [2.78, 5.371, 15.223], [8.384, 4.417, 23.317], [7.137, 7.931, 19.724], [7.004, 0.915, 21.839], [8.415, 2.672, 21.356], [8.573, 9.757, 19.319], [0.644, 6.166, 21.555], [10.826, 4.413, 23.37], [2.4, 8.748, 17.378], [1.758, 0.915, 21.846], [9.673, 6.162, 22.942], [9.874, 0.418, 18.396], [7.262, 4.603, 19.578], [7.007, 7.915, 21.838], [4.514, 4.489, 19.338], [3.302, 6.065, 19.29], [8.119, 10.419, 15.229], [9.604, 7.983, 19.209], [3.166, 2.661, 21.364], [0.561, 7.513, 17.887], [5.888, 2.666, 21.551], [8.444, 6.225, 19.168], [6.878, 5.778, 15.014], [7.586, 3.666, 15.465], [6.062, 6.104, 16.512], [1.033, 7.268, 15.819], [8.635, 8.975, 12.436], [6.259, 4.413, 17.01], [4.313, 7.907, 19.588], [4.69, 9.116, 12.644], [7.416, 6.896, 17.469], [3.38, 3.905, 12.592], [0.616, 8.925, 15.192], [2.273, 4.74, 13.647], [9.971, 3.104, 16.516], [7.397, 6.288, 13.42], [7.638, 4.445, 13.152], [5.984, 3.841, 18.626], [9.774, 8.755, 16.503], [10.45, 8.357, 13.646], [6.288, 0.882, 18.191], [1.171, 5.918, 12.908], [2.076, 6.019, 17.62]]}, "notes_on_the_results": {"known_limit": "Where our DFT code holds a lanthanide's 4f shell in the core, it uses pslibrary's PAW files with an added f projector. That projector was set by agreement with VASP, so a repeat in VASP isn't wholly independent. "}, "run_times": ["melt and quench of 2 cells with the learned potential PET-MAD, 64 runs (164 atoms): 3,241 to 6,886 s each on 4 vCPUs (AMD EPYC, Intel Xeon).", "r²SCAN relaxation in our DFT code, 128 runs (164 atoms): 120 to 968 s each on 16 vCPUs (AMD EPYC, Intel Xeon).", "HSE06 single point in our DFT code, 4 runs (164 atoms): 566 to 756 s each on 16 vCPUs (AMD EPYC, Intel Xeon)."]}